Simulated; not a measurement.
{"film": "amorphous TiSi₂O₆", "gas": "H₂O", "method": "Plane-wave PAW DFT in VASP 6.6.1, at Γ, in fixed periodic cells with one neutral molecule or atom of the gas. The learned potential PET-MAD-S 1.6, with D3, proposed the sites and paths, and chose the optimiser's steps. Any structure here was then relaxed on r²SCAN+rVV10's own forces, with a cutoff of 400 eV and VASP's standard PAW datasets for most non-metals. Those settings also gave the vibrations, and leave multiple bonds such as N₂'s about 1% too long. Energies are single points at those structures, with more accurate datasets and a cutoff of 600 eV, in r²SCAN+rVV10, rev-vdW-DF2, PBE0-D3(BJ) and r²SCAN. The last lacks long-range dispersion, and any of them may prefer another site or path than the first's. Spin is assumed to be absent. Energies have no zero-point or thermal term, unless they say so.", "cells": "The film is modelled by 5 periodic cells, with no surface, which were chosen from 8 for a low energy and a wide gap. They were quenched from the melt, with springs to keep hot anions from pairing: 3 by the learned potential NEP89, under 1 GPa, at a median of about 10 K/ps and 2 by the learned potential PET-MAD-S 1.6 at a median of about 300 K/ps. The learned potential PET-MAD-S 1.6 then annealed each briefly and kept whichever of 210 or more local disturbances lowered it, and r²SCAN+rVV10 relaxed it to zero stress. This case tried 5 of them, with their atoms relaxed again in VASP.", "check_against_measurements": "This case has no verdict of its own. r²SCAN+rVV10's medians, with zero-point energy, were compared with measurements by marks that were set beforehand. Plain, melt-quenched amorphous SiO₂ passes, against silica glass. For He, Ne, H₂, O₂, Ar and N₂ the barriers to diffusion are off by 0.11 eV (14%) on average, and the permeabilities, at 200 to 1,000 °C, by a factor of 5. With Kr too, the permeabilities' activation energies are off by 0.16 eV (19%). Ar's barriers are too high, and O₂'s and N₂'s too low. SiO₂ of ordinary density that was built by bond switching is too open: its permeabilities are about 30 times too high, and their activation energies just miss their mark of 25%. A looser set of four barriers to diffusion, whose real films may differ from these cells, is off by 44%, and misses its mark of 35%. He's in amorphous ZrSiO₄ is within 1%, and water's is too low by under 10% in SiO₂ and by about a quarter in porous SiCOH, but H₂'s in hydrogenated carbon is six times too high. Against membranes that probably have pores or defects, with no mark, the activation energies of He and H₂ in SiC:H are six to eight times too high, and in the most methylated SiCOH, He's is about 20% too high and CO₂'s a third of the measured one. So a deposited film may pass a gas far more easily than these cells do.", "known_errors": "These are of the barrier to permeation in r²SCAN+rVV10, with percentages of the values' mean size. A case's cells scatter by 0.42 eV (37%) on average, as a standard deviation, so a median of five is itself rough. In cells of 22 films, nearly all of light elements, eight k-points or single points in a second code (our DFT code) each moved it by under 0.01 eV (under 1%) on average. Relaxing at the final settings moved it by 0.02 eV (1%), mostly through one cell that fell by a fifth. In the learned potential, eight copies of the cell with one molecule lowered it by 0.04 eV (3%) on average, and by up to 0.12 eV, in the 20 that converged. A harder search from another seed gave the same value, to 0.03 eV, in 24 of 28 cells, a lower one in two, a higher one in one, and no path in one. ", "film_alone": {"atoms_in_a_cell": {"O": 72, "Si": 24, "Ti": 12}, "density_g_per_cm3": 2.49, "median_gap_at_Γ_eV": {"r²SCAN+rVV10": 3.71, "rev-vdW-DF2": 3.31, "PBE0-D3(BJ)": 5.78, "r²SCAN": 3.71}}, "definitions": "A cell's path is the lowest that was found on which the gas can go on without end, in any one direction, through the periodic film. A window is a narrow place between two voids, and a top is a maximum of the energy along a path. The barrier to permeation is the highest top's energy minus the free gas's, and is negative where the whole path lies below that. The barrier to diffusion is that top's energy minus the cell's lowest site's, for a gas that has come to equilibrium among the sites. The gas has to stay whole, with no new covalent bond, though it may bind to a metal's ion, and H₂O, NH₃, HF and H₂ to any cation. Nothing here includes pinholes, cracks, grain boundaries, pores wider than a cell or transport after a reaction, any of which can carry far more in a real film. The potential searched the windows, dropping any hop in which the gas reacts, and it alone shows that a path joins up. DFT converged those of its tops that could be the highest, and their rivals, and then relaxed to both sides of the highest. A ring is a loop of the film's bonds at that top. The gas is followed in straight lines from the top to the minima on both sides, and may cross the smallest ring well before or after the top, which counts only if that ring is still whole. A larger ring is also named if one was found around the gas at the top. A top's lowest vibration is taken for the one along the path, and is left out. The gas's vibrations are harmonic, with the film held. One whose force constant is negative or under 0.05 eV/Å² is listed as soft, and is raised to that wherever it's used. The film's strain energy is that of its atoms as they stand, with the gas taken away, minus the relaxed film's. Two of the film's atoms count as bonded up to 0.33 Å beyond their covalent radii's sum, but not a metal to a metal, Si or Ge, nor two cations that only share an edge. A bond is listed as broken or made only if their distance also changes by more than 0.5 Å.", "cells_with_a_value": 5, "doubts": ["Some of these results are doubtful; see the notes after them."], "median_barrier_to_permeation_eV": {"r²SCAN+rVV10": 0.05, "rev-vdW-DF2": 0.25, "PBE0-D3(BJ)": 0.19, "r²SCAN": 0.27}, "methods_with_dispersion_agree_on_that": {"on_the_sign": true, "spread_eV": 0.2}, "median_barrier_to_diffusion_eV": {"r²SCAN+rVV10": 1.18, "rev-vdW-DF2": 1.19, "PBE0-D3(BJ)": 1.22, "r²SCAN": 1.17}, "r²SCAN+rVV10's_medians_with_the_gas's_zero-point_energy_eV": {"permeation": 0.16, "diffusion": 1.2}, "rough_permeability": {"about": "By transition-state theory at each cell's highest top alone: (kT/h) × (q_top/q_gas) × exp(−E/kT) × L²/(3V) ÷ RT. E is the barrier to permeation with no zero-point energy, L the path's repeat and V the cell's volume. q_top is the partition function of the gas's vibrations there, less the lowest, and q_gas the free ideal gas's in a unit volume, both from the bottoms of their wells. Every method takes r²SCAN+rVV10's vibrations. For a dilute gas, the flux through a film is this times the difference in pressure, divided by the thickness. It leaves out other paths and tops, tunnelling, the film's own motion and any change in the film on heating. It's therefore uncertain by a power of ten at best, and by many where the barrier is high, the film is cold or the cells differ. At 25 °C the median cell's lowest site would be half full at about 1e-4 Pa, above which the gas isn't dilute and this may not hold.", "median_log10_of_mol_per_m_s_Pa": {"25 °C": {"r²SCAN+rVV10": -18.1, "rev-vdW-DF2": -21.5, "PBE0-D3(BJ)": -20.4, "r²SCAN": -21.8}, "200 °C": {"r²SCAN+rVV10": -17.2, "rev-vdW-DF2": -19.4, "PBE0-D3(BJ)": -18.7, "r²SCAN": -19.6}, "400 °C": {"r²SCAN+rVV10": -16.8, "rev-vdW-DF2": -18.3, "PBE0-D3(BJ)": -17.8, "r²SCAN": -18.5}, "900 °C": {"r²SCAN+rVV10": -16.2, "rev-vdW-DF2": -16.9, "PBE0-D3(BJ)": -16.8, "r²SCAN": -17.1}}, "r²SCAN+rVV10's_in_each_cell": {"25 °C": [-21.9, -13.9, -15.4, -18.1, -20.0], "200 °C": [-19.7, -14.5, -15.4, -17.2, -18.3], "400 °C": [-18.5, -14.7, -15.4, -16.8, -17.4], "900 °C": [-17.2, -14.8, -15.2, -16.2, -16.2]}}, "by_cell": {"cell 1": {"search": "The potential tried 74 windows and relaxed 55 hops among 84 sites, in 47,836 force calls. The path repeats after 11.8 Å. DFT was run at 2 of its 4 tops, and at 10 of rival paths.", "highest_top": {"energy_above_the_free_gas_eV": {"r²SCAN+rVV10": 0.27, "rev-vdW-DF2": 0.37, "PBE0-D3(BJ)": 0.4, "r²SCAN": 0.47}, "r²SCAN+rVV10": {"it_is": "a converged saddle", "zero-point_energy_above_the_free_gas's_eV": 0.12, "gas's_wavenumbers_per_cm": [300, 360, 420, 610, 780, 1600, 3410, 3760], "gas's_bonds_Å": [0.967, 0.983], "nearest_contacts_Å": "H···O 1.68, H···O 1.99, O···Ti 2.16, H···O 2.32, H···Si 2.44, H···O 2.45", "gas's_Bader_charge": 0.01, "from_its_centre_to_the_untouched_film's_nearest_atom_Å": 1.7, "film's_largest_move_Å": "O 0.79", "film's_strain_energy_eV": 1.26, "film's_bonds_changed": "none", "gas's_atoms_from_its_centre_Å": "O -0.05 0.02 -0.02; H 0.35 -0.80 -0.33; H 0.49 0.41 0.70", "film's_atoms_within_4_Å_of_that_centre": "Ti -2.19 -0.01 0.32; O -1.82 -1.61 -0.53; O -1.64 1.53 1.15; O 0.76 1.33 2.08; O 0.52 -2.28 -1.66; Si -0.46 2.41 1.74; Si -1.11 -2.22 -1.82; O 2.79 -0.78 -1.47; O 2.74 -0.40 1.85; Si 2.12 -2.24 -1.30; O -3.20 0.80 -0.96; O 2.28 -2.57 0.26; O 1.12 -2.26 2.51; Si 2.29 1.00 2.55; O 0.12 3.50 0.70; Si 2.51 -2.01 1.76; O -1.42 -1.32 -3.13; O -3.35 -0.67 1.57"}}, "barrier_to_diffusion_eV": {"r²SCAN+rVV10": 1.18, "rev-vdW-DF2": 1.19, "PBE0-D3(BJ)": 1.05, "r²SCAN": 1.13}, "the_step_across_that_top_in_r²SCAN+rVV10": {"gas's_move_Å": 4.7, "film's_largest_move_Å": 0.6, "smallest_ring_found_that_the_gas_passes_through": "TiSi₅O₆", "top_above_the_minima_on_its_two_sides,_at_the_relaxations'_settings_eV": [0.8, 1.2]}}, "cell 2": {"search": "The potential tried 74 windows and relaxed 103 hops among 67 sites, in 71,320 force calls. The path repeats after 12.0 Å. DFT was run at 4 of its 14 tops, and at 12 of rival paths.", "highest_top": {"energy_above_the_free_gas_eV": {"r²SCAN+rVV10": -0.18, "rev-vdW-DF2": -0.04, "PBE0-D3(BJ)": 0.0, "r²SCAN": 0.04}, "r²SCAN+rVV10": {"it_is": "a converged saddle", "zero-point_energy_above_the_free_gas's_eV": 0.1, "gas's_wavenumbers_per_cm": [210, 230, 420, 530, 590, 1570, 3660, 3760], "gas's_bonds_Å": [0.971, 0.973], "nearest_contacts_Å": "H···O 2.02, H···O 2.03, H···O 2.44, O···O 2.46, O···Ti 2.55, O···O 2.66", "gas's_Bader_charge": 0.02, "from_its_centre_to_the_untouched_film's_nearest_atom_Å": 1.82, "film's_largest_move_Å": "O 0.71", "film's_strain_energy_eV": 0.76, "film's_bonds_changed": "none", "gas's_atoms_from_its_centre_Å": "O -0.04 0.04 0.03; H -0.01 -0.91 0.23; H 0.64 0.22 -0.64", "film's_atoms_within_4_Å_of_that_centre": "O -2.03 0.50 1.38; Ti -0.67 1.62 1.93; O 0.90 2.25 1.17; O 1.34 1.95 -1.44; O -0.09 -2.75 1.06; Ti -2.89 0.61 -0.20; O 0.64 -2.62 -1.37; O -2.52 -0.13 -1.85; O 2.81 -1.38 0.82; Si 1.78 2.75 -0.06; O 0.98 -1.35 2.85; O 0.22 -1.06 -3.48; Si 0.08 -3.64 -0.25; Si 2.55 -1.19 2.42; O -1.59 3.11 1.57; Si 0.23 -2.79 2.65; Si 0.88 -2.45 -2.95; O -3.10 2.42 -0.45"}}, "barrier_to_diffusion_eV": {"r²SCAN+rVV10": 0.94, "rev-vdW-DF2": 0.91, "PBE0-D3(BJ)": 0.85, "r²SCAN": 0.92}, "the_step_across_that_top_in_r²SCAN+rVV10": {"gas's_move_Å": 2.9, "film's_largest_move_Å": 0.8, "smallest_ring_found_that_the_gas_passes_through": "Ti₄Si₇O₁₁", "larger_ring_found_around_the_gas_at_the_top": "Ti₅Si₇O₁₂", "top_above_the_minima_on_its_two_sides,_at_the_relaxations'_settings_eV": [0.82, 0.33]}}, "cell 3": {"search": "The potential tried 71 windows and relaxed 74 hops among 66 sites, in 50,222 force calls. The path repeats after 11.3 Å. DFT was run at 5 of its 9 tops, and at 2 of rival paths.", "highest_top": {"energy_above_the_free_gas_eV": {"r²SCAN+rVV10": -0.1, "rev-vdW-DF2": 0.07, "PBE0-D3(BJ)": 0.08, "r²SCAN": 0.13}, "r²SCAN+rVV10": {"it_is": "a converged saddle", "zero-point_energy_above_the_free_gas's_eV": 0.11, "gas's_wavenumbers_per_cm": [200, 300, 360, 470, 630, 1620, 3670, 3800], "gas's_bonds_Å": [0.969, 0.974], "nearest_contacts_Å": "H···O 2.21, H···O 2.29, O···O 2.47, H···O 2.54, O···Ti 2.58, H···O 2.69", "gas's_Bader_charge": 0.02, "from_its_centre_to_the_untouched_film's_nearest_atom_Å": 1.92, "film's_largest_move_Å": "O 0.62", "film's_strain_energy_eV": 0.68, "film's_bonds_changed": "none", "gas's_atoms_from_its_centre_Å": "O 0.06 0.00 0.03; H -0.31 -0.66 -0.59; H -0.61 0.70 0.04", "film's_atoms_within_4_Å_of_that_centre": "O 1.35 -2.00 0.69; O -2.46 -0.28 0.72; Ti 0.66 -1.25 2.22; O 0.94 0.58 2.56; O -0.78 0.99 -2.48; O 1.50 2.31 0.57; Si 2.45 -1.60 -0.43; O 2.98 -0.07 -0.19; Ti 2.57 1.59 -0.67; O 1.81 -1.64 -1.92; O -2.05 -1.92 -1.37; Si 1.31 2.12 2.17; Si -3.07 -1.49 -0.17; O 2.01 1.67 -2.37; O -0.95 -1.77 2.94; O -1.99 1.57 2.55; Si -3.15 0.80 1.72; Ti 0.64 1.41 -3.48"}}, "barrier_to_diffusion_eV": {"r²SCAN+rVV10": 1.34, "rev-vdW-DF2": 1.32, "PBE0-D3(BJ)": 1.4, "r²SCAN": 1.34}, "the_step_across_that_top_in_r²SCAN+rVV10": {"gas's_move_Å": 1.8, "film's_largest_move_Å": 0.8, "smallest_ring_found_that_the_gas_passes_through": "Ti₄Si₅O₉", "top_above_the_minima_on_its_two_sides,_at_the_relaxations'_settings_eV": [0.52, 0.09]}}, "cell 4": {"search": "The potential tried 71 windows and relaxed 90 hops among 86 sites, in 64,625 force calls. The path repeats after 11.8 Å. DFT was run at 2 of its 12 tops, and at 2 of rival paths.", "highest_top": {"energy_above_the_free_gas_eV": {"r²SCAN+rVV10": 0.05, "rev-vdW-DF2": 0.25, "PBE0-D3(BJ)": 0.19, "r²SCAN": 0.27}, "r²SCAN+rVV10": {"it_is": "a converged saddle", "zero-point_energy_above_the_free_gas's_eV": 0.11, "gas's_wavenumbers_per_cm": [230, 290, 510, 650, 700, 1570, 3510, 3700], "gas's_bonds_Å": [0.971, 0.979], "nearest_contacts_Å": "H···O 1.82, H···O 1.92, H···O 2.30, H···O 2.55, O···O 2.57, O···Ti 2.58", "gas's_Bader_charge": -0.01, "from_its_centre_to_the_untouched_film's_nearest_atom_Å": 2.05, "film's_largest_move_Å": "O 0.59", "film's_strain_energy_eV": 0.78, "film's_bonds_changed": "none", "gas's_atoms_from_its_centre_Å": "O 0.01 0.06 0.00; H 0.12 -0.55 0.75; H -0.26 -0.45 -0.79", "film's_atoms_within_4_Å_of_that_centre": "O -1.17 1.51 1.77; Ti -0.33 2.57 0.50; O 1.30 -0.44 2.25; O -2.66 -0.07 0.07; Si -2.18 0.28 1.58; O 0.58 2.47 -1.07; O 1.94 0.13 -1.95; O -0.52 -1.25 -2.40; O 2.64 1.18 0.45; O -1.55 -1.08 2.25; Si 2.63 -0.17 1.35; Ti 2.23 1.93 -1.43; O 3.06 -1.48 0.50; Ti 1.04 -0.64 -3.24; O -2.01 -3.18 0.65; O -1.79 3.50 -0.04; Si -3.77 -0.61 -0.95"}}, "barrier_to_diffusion_eV": {"r²SCAN+rVV10": 1.18, "rev-vdW-DF2": 1.17, "PBE0-D3(BJ)": 1.22, "r²SCAN": 1.17}, "the_step_across_that_top_in_r²SCAN+rVV10": {"gas's_move_Å": 1.5, "film's_largest_move_Å": 0.6, "smallest_ring_found_that_the_gas_passes_through": "Ti₄Si₆O₁₀", "top_above_the_minima_on_its_two_sides,_at_the_relaxations'_settings_eV": [0.42, 0.03]}}, "cell 5": {"search": "The potential tried 70 windows and relaxed 126 hops among 87 sites, in 77,145 force calls. The path repeats after 11.9 Å. DFT was run at 1 of its 13 tops, and at 9 of rival paths.", "highest_top": {"energy_above_the_free_gas_eV": {"r²SCAN+rVV10": 0.2, "rev-vdW-DF2": 0.36, "PBE0-D3(BJ)": 0.34, "r²SCAN": 0.4}, "r²SCAN+rVV10": {"it_is": "a converged saddle", "zero-point_energy_above_the_free_gas's_eV": 0.09, "gas's_wavenumbers_per_cm": [180, 260, 390, 390, 470, 1600, 3710, 3830], "gas's_bonds_Å": [0.967, 0.968], "nearest_contacts_Å": "H···O 1.85, H···O 2.09, H···O 2.36, H···Si 2.66, O···O 2.70, O···O 2.82", "gas's_Bader_charge": 0.0, "from_its_centre_to_the_untouched_film's_nearest_atom_Å": 2.05, "film's_largest_move_Å": "O 0.79", "film's_strain_energy_eV": 0.46, "film's_bonds_changed": {"made": {"Ti–O": 1}}, "gas's_atoms_from_its_centre_Å": "O -0.04 0.03 -0.04; H -0.28 -0.81 0.36; H 0.83 0.27 0.32", "film's_atoms_within_4_Å_of_that_centre": "O -2.22 -1.46 -0.08; O 2.08 0.66 1.63; O -1.53 2.28 -0.13; O -0.03 -0.61 2.69; O -1.09 -0.64 -2.57; O 0.21 2.10 -2.10; Si -2.29 -1.31 -1.75; Si 1.58 -0.36 2.79; Si -0.45 3.10 -1.02; Ti -2.36 1.95 1.38; Si -3.64 -0.60 0.05; O 0.68 3.67 -0.02; O -3.63 0.81 0.85; O 3.23 2.00 -0.77; Si -1.28 -0.39 3.70; O 2.34 -1.75 2.63; Ti 3.55 1.47 0.89; O -2.15 0.97 3.18"}}, "barrier_to_diffusion_eV": {"r²SCAN+rVV10": 1.78, "rev-vdW-DF2": 1.74, "PBE0-D3(BJ)": 1.82, "r²SCAN": 1.81}, "the_step_across_that_top_in_r²SCAN+rVV10": {"gas's_move_Å": 2.8, "film's_largest_move_Å": 1.5, "smallest_ring_found_that_the_gas_passes_through": "Ti₃Si₆O₉", "top_above_the_minima_on_its_two_sides,_at_the_relaxations'_settings_eV": [0.81, 0.94]}}}, "notes_on_the_results": {"doubts": ["In cell 2, r²SCAN+rVV10 confirmed no saddle at 1 of the path's tops, and slid well aside and below the proposal there, so the value may be too low.", "The search in cell 2 stopped at its limit, so a lower path is more likely to have been missed there.", "In cell 3, r²SCAN+rVV10 failed at 1 of the proposed tops, which the path then had to avoid, so it may be too high.", "The search in cell 4 stopped at its limit, so a lower path is more likely to have been missed there.", "The search in cell 5 stopped at its limit, so a lower path is more likely to have been missed there."]}, "run_times": ["r²SCAN+rVV10 relaxation and vibrations of the free gas, in VASP (3 atoms): 507 s on 16 vCPUs (Intel Xeon).", "single points in r²SCAN+rVV10, then rev-vdW-DF2, then r²SCAN, then PBE0-D3(BJ), in VASP, 16 runs (3 to 111 atoms): 158 to 5,155 s each on 16 vCPUs (AMD EPYC, Intel Xeon).", "r²SCAN+rVV10 relaxation of the film alone, in VASP, 14 runs (108 atoms): 319 to 6,610 s each on 16 vCPUs (AMD EPYC, Intel Xeon).", "the search for sites and paths with the learned potential PET-MAD-S 1.6, 5 runs (111 atoms): 7,592 to 10,733 s each on 16 vCPUs (AMD EPYC).", "r²SCAN+rVV10 relaxation of the gas at a site, in VASP, 16 runs (111 atoms): 297 to 970 s each on 16 vCPUs (AMD EPYC, Intel Xeon).", "r²SCAN+rVV10 search for the saddle at a top, in VASP, 49 runs (111 atoms): 427 to 3,477 s each on 16 vCPUs (AMD EPYC, Intel Xeon).", "r²SCAN+rVV10 relaxations from both sides of the highest top, in VASP, 5 runs (111 atoms): 1,551 to 3,440 s each on 16 vCPUs (AMD EPYC, Intel Xeon).", "single points in r²SCAN+rVV10, in VASP, 10 runs (108 atoms): 403 to 551 s each on 16 vCPUs (AMD EPYC, Intel Xeon).", "r²SCAN+rVV10 vibrations of the gas in the held film, in VASP, 10 runs (111 atoms): 1,446 to 4,157 s each on 16 vCPUs (AMD EPYC, Intel Xeon)."]}